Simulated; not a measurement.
{"title": "A matched pair for the selective deposition of HfO₂: HfCp(NMe₂)₃, with BuPO₃H₂ as the inhibitor, on W(110) and on SiO₂", "precursor": "HfCp(NMe₂)₃ [(cyclopentadienyl)tris(dimethylamido)hafnium]", "inhibitor": "BuPO₃H₂ [butylphosphonic acid]", "co-reactant": "H₂O [water]", "series": ["Selective deposition: each precursor, after BuPO₃H₂ [butylphosphonic acid], on two surfaces. The first is bare W(110), and the second is amorphous SiO₂ with 4.1 OH per nm²", "Selective deposition: HfCp(NMe₂)₃ [(cyclopentadienyl)tris(dimethylamido)hafnium], after each inhibitor, on two surfaces. The first is bare W(110), and the second is amorphous SiO₂ with 4.1 OH per nm²"], "method": "Plane-wave PAW DFT, on periodic slabs. Learned potentials quenched any glass and proposed the poses and paths, and r²SCAN+rVV10 refined the lowest, so it gives the structures, bond lengths and charges. The other functionals' energies are single points on those structures, with hybrids only where the slab has a gap. A lower pose or path may exist, and only a few sorts of first reaction were searched. On a layer those were up to three sorts at what is left of the surface, and one attack on the inhibitor.", "known_errors": "Such calculations failed our test of whether they predict a measured selectivity. A kinetic rule, which we fixed beforehand, turned their energies into a call of growth on one surface, on the other, or with no selectivity. It was right for 22 of 50 published cases (44%), where always saying “no selectivity” is right for 25. Of the 25 selective cases it got 6 and had 3 backwards, and it called 9 of the other 25 selective. Where all the functionals agreed it was right for 19 of 38. On 24 further cases it got 11, as does that same guess. This tests the slabs, the energies and that rule together, and says nothing of any one energy's accuracy. The simpler comparisons of rates that are given here weren't tested themselves, and neither they nor the methods' agreement should be read as a forecast of whether or where a film grows. Each surface is one small, ideal patch, which is taken to stay as it is. A rate is that of the most reactive site that was found, however scarce, so a face with few such sites can seem as reactive as one with many. Steps, grain boundaries, dirt, later reactions, the precursor's decomposition in the gas and the growth of nuclei are left out, so a ratio of first steps' rates isn't a film's selectivity. This method's transition states missed our check against measurements: r²SCAN+rVV10 put 18 of 19, mostly of small molecules on silicon and metals, lower against the gas than experiments do, and was off by 0.38 eV on average (76% of their mean size, or 3.7 decades in a rate at 250 °C), and rev-vdW-DF2 by 0.30 eV (59%). A second check judged r²SCAN+rVV10's mean errors by pass marks that we fixed beforehand. Its measurements are mostly of small molecules, and its desorptions mostly of weakly bound ones, near 200 K. The 55 free-energy barriers to desorption from metals were 22% off, mostly too high, which passes, but is no better than guessing one value for all (rev-vdW-DF2 was 30% off, mostly too low, and misses). Without Au and Ag r²SCAN+rVV10's error is 32%, which would miss. The 31 on bare oxides and graphite were 18% off, which passes (rev-vdW-DF2 was 29% off, and misses). The 20 prefactors of desorption were 1.5 decades off, mostly too high, which only just passes, but is no better than guessing one value for all. The 16 free-energy barriers to a first reaction on metals were 26% off, mostly too low, which misses (rev-vdW-DF2 was 26% off, mostly too low, and misses). The 14 free-energy barriers to a layer's decomposition on metals were 51% off, mostly too high, which misses, and is no better than guessing one value for all (rev-vdW-DF2 was 50% off, and misses). The worst was four times too high, in a perfect layer that left its fragments no free site, and 3 more layers gave no value. The 10 chances that a precursor reacts at a collision were 4.2 decades off, too high in 8, which misses, and is no better than guessing one value for all (rev-vdW-DF2 was 4.0 decades off, too high in 8, and misses). About half of those references are our estimates from the dose that saturates a face, whereas the calculation is for its best site. The 12 chances that H₂ or CH₄ reacts at a collision with a metal were 1.6 decades off, too high in 12, which passes (rev-vdW-DF2 was 1.0 decades off, too high in 10, and passes). The 43 full layers' densities were 27% off, which misses. On metals the outcome was right for 42 of 43 molecules that react on heating, and 18 of 27 that leave whole, which misses. Another 5 of its slowest cases hadn't ended. No rate was checked for a precursor of Mo, Ru or Hf, on a native oxide, or for any precursor on a layer. The SiO₂ slab isn't in its lowest form. The values here count from the slab as it was prepared, unless they say otherwise.", "definitions": "Energies are electronic ones, in eV, with no zero-point term. A binding energy, a top and a reaction energy count from the surface and the molecule apart, and are negative where they lie lower. A reaction's top is its highest saddle, or what stands in for one, and its products may lie higher still. Its barrier is that top above the whole molecule's bound state, as it's given. No barrier was searched between that state and the gas or a path's start, so the desorption barrier is taken as the binding's size. A reaction's values are those of the site where its path was followed, and its product may lie lower at another. A table of the fastest reaction's rates takes each method's own fastest at each temperature. But on a layer each reaction's way in from the gas was followed too, and gives the top where it's the harder step. A layer's loss counts from the intact layer, with any co-reactant apart. It's that of one of the better-held molecules, so a weaker one may go sooner, and the last ones later. A method that has no value for it is given r²SCAN+rVV10's in the fates. Those and the uptakes are a freshly dosed layer's, before any co-reactant. A star marks what is bound to the surface, and ·H a molecule or ligand that has taken up a hydrogen.", "rates": {"about": "Rates are by transition-state theory, from each named method's energies on r²SCAN+rVV10's structures, with a value for each temperature. The spread is the range of the methods' logarithms. rev-vdW-DF2 and optB88-vdW are close kin, so their agreement shows little. Gases are ideal, with their translation, rigid rotation, symmetry number and spin. Calculated vibrations are r²SCAN+rVV10's harmonic ones, of the whole molecule and of the surface's light atoms that it engages. A small imaginary one counts as real, and any under 50 cm⁻¹ is raised to that. Estimated vibrations come from a rule of ours, which turns a gas's rigid motions into soft vibrations and is fitted to calculated ones, so their prefactors are only typical ones. On 919 calculated states, most of them outside that fit, it misses the free energy's thermal part by 12% on average (about 13-fold in a rate at 280 °C), and by far more with bulky ligands, so it's shifted to match a like calculated state where there is one. For a bulky precursor that is bonded or reacting on an insulator's layer, that shift instead comes from fits of ours to how tightly its structure is held, made on about 4,000 calculated states. With each face left out in turn, they miss those states' thermal part by 5% on average (about threefold in a rate at 250 °C). They're less sure in the most crowded states, and at a top that is no saddle. On a conductor's layer the same fits are used, and are less sure, since they were made on insulators. They're corrected there by half of their mean miss on the clean face, for that precursor or else for others. Every site is taken to cover 0.2 nm², to match the calculated one, to ignore its neighbours and to trap each molecule that strikes it while it's empty. Desorption follows from that by detailed balance. “At once” marks a constant over kT/h, about 10¹³ s⁻¹, where this theory fails and no spread is given. A reaction's rate is how fast an unreacted site is converted for good, if that were its only reaction. A product can fall back until its by-product leaves, or until a further step uses it up, which is assumed to take a second. Only the time that a site spends unreacted is counted, so a rate can exceed that step's. A reaction with no barrier, whose product lies below the bound molecule, is taken straight from the gas, with no wait as that molecule, so its rate is an upper limit. A layer's group that leaves as a molecule counts as lost only once it's in the gas. An H atom that splits off an arriving molecule on a metal is assumed not to return. The rate includes the wait for a molecule, so it can't exceed the collisions, and methods that all reach that limit may still differ on the barrier. Tunnelling, other conformers and a weakly bound molecule's free gliding are left out, so the spread isn't the whole error. These are single steps on an ideal face, and not rates of growth.", "celsius": [150, 250, 350], "pressures_Pa": {"inhibitor": 100, "co-reactant": 100}}, "surfaces": {"W(110)": {"is": "bare W(110)", "work_function_eV": {"r²SCAN+rVV10": 4.99}}, "SiO₂": {"is": "amorphous SiO₂ with 4.1 OH per nm²", "note": "This is one patch of 1.5 nm² of one glass, whose sites differ from each other and from other patches'. It has strained small rings, and hollows about 5 Å deep.", "slab's_band_edges_from_the_vacuum_eV": {"r²SCAN+rVV10": {"highest_filled": -8.15, "lowest_empty": -1.93}, "HSE06-D3(BJ)": {"highest_filled": -9.09, "lowest_empty": -1.75}}}}, "precursor_on_the_clean_surfaces": {"W(110)": {"cell": "1.13 nm², 64 atoms before the gas, 3×3 k-points and 510 eV", "doubts": ["Some of these results are doubtful; see the notes after them."], "whole_molecule": {"held_by": "3 bonds between its Hf and the face's W, 7 bonds between its C and the face's W and 2 bonds between its N and the face's W", "shortest_distances_Å": {"its Hf to the face's W": 2.91, "its C to the face's W": 2.22, "its N to the face's W": 2.3}, "its_most_stretched_bond": "Hf–C, by 90%", "bader_charge_of_the_bound_molecule_e": -1.34, "binding_energy_eV": {"r²SCAN+rVV10": -4.46, "rev-vdW-DF2": -3.85, "optB88-vdW": -3.6, "spread": "0.86 eV (19%)"}, "vibrations": "calculated", "desorption": {"log10_prefactor_per_second_at_250_C": 22.3, "log10_rate_constant_per_second": {"r²SCAN+rVV10": [-31.5, -21.2, -14.2], "rev-vdW-DF2": [-24.2, -15.3, -9.3], "optB88-vdW": [-21.2, -12.9, -7.2], "spread": [10.3, 8.3, 7.0]}}}, "fastest_reaction_by_r²SCAN+rVV10_at_250_C": {"equation": "HfCp(NMe₂)₃ → C₁₁H₂₂HfN₃* + H*, by C–H scission", "doubts": ["Its top is the highest structure on the lowest way through all that DFT's search calculated, and may be no true saddle.", "Some of these results are doubtful; see the notes after them."], "sort": "scission of one of its C–H bonds", "lengths_at_its_top_Å": {"C–H, parting": 1.48}, "bader_charge_of_the_gas's_atoms_at_its_end_e": -2.16, "vibrations": "calculated", "log10_prefactor_per_second_at_250_C": 12.9, "notes_on_the_results": {"doubts": ["An approximate top stands in for its transition state, so its rate is rough.", "On its path the molecule comes near its periodic image, so the values include that contact."]}}, "other_reactions": [{"equation": "HfCp(NMe₂)₃ → Hf(C₅H₅)(NMe₂)₂* + NMe₂*", "doubts": ["Some of these results are doubtful; see the notes after them."], "notes_on_the_results": {"doubts": ["On its path the molecule comes near its periodic image, so the values include that contact.", "Its reaction energy is that of a lower form of the product, to which no way was calculated."]}}, {"equation": "HfCp(NMe₂)₃ → Hf(NMe₂)₃* + C₅H₅*", "no_result": "DFT followed it, but its top, its product or its rate was unsound, so its values are left out. As calculated it wasn't clearly faster than those that are given, though it might be."}], "notes_on_the_results": {"doubts": ["The bound molecule comes within 2.2 Å of its periodic image, so its energy includes that contact.", "The bound molecule has a bond far longer than in the gas (Hf–C, by 90%), so it's only loosely called whole. Its binding, and the barriers that count from it, are those of a molecule that has already opened or partly come apart."]}}, "SiO₂": {"cell": "1.45 nm², 101 atoms before the gas, 1×1 k-points and 540 eV", "doubts": ["Some of these results are doubtful; see the notes after them."], "whole_molecule": {"held_by": "1 hydrogen bond between its N and the face's H", "shortest_distances_Å": {"its N to the face's H": 1.6}, "its_most_stretched_bond": "Hf–N, by 5%", "bader_charge_of_the_bound_molecule_e": 0.15, "binding_energy_eV": {"r²SCAN+rVV10": -1.3, "rev-vdW-DF2": -1.15, "optB88-vdW": -1.51, "HSE06-D3(BJ)": -1.37, "ωB97M-V": -1.32, "spread": "0.36 eV (28%)"}, "vibrations": "calculated", "desorption": {"log10_prefactor_per_second_at_250_C": 20.6, "log10_rate_constant_per_second": {"r²SCAN+rVV10": [9.0, 10.9], "rev-vdW-DF2": [8.0, 10.4, 12.0], "optB88-vdW": [3.7, 6.9, 9.1], "HSE06-D3(BJ)": [5.4, 8.3, 10.3], "ωB97M-V": [6.0, 8.8, 10.7]}}}, "fastest_reaction_by_r²SCAN+rVV10_at_250_C": {"equation": "O–H* + HfCp(NMe₂)₃ → O–Hf(C₅H₅)(NMe₂)₂* + HNMe₂", "sort": "exchange of its NMe₂ with the face's O–H", "lengths_at_its_top_Å": {"O–H, parting": 1.85, "H–N, forming": 1.02, "Hf–O, forming": 2.92}, "reaction_energy_with_the_by_product_in_the_gas_eV": {"r²SCAN+rVV10": -1.74, "rev-vdW-DF2": -1.66, "optB88-vdW": -1.95, "HSE06-D3(BJ)": -1.9, "ωB97M-V": -1.85, "spread": "0.29 eV (17%)"}, "desorption_barrier_of_the_by_product_eV": {"r²SCAN+rVV10": 0.58, "rev-vdW-DF2": 0.46, "optB88-vdW": 0.57, "HSE06-D3(BJ)": 0.44, "ωB97M-V": 0.62, "spread": "0.18 eV (31%)"}, "vibrations": "calculated"}, "other_reactions": [{"equation": "O–H* + HfCp(NMe₂)₃ → O–Hf(NMe₂)₃* + CpH", "doubts": ["Some of these results are doubtful; see the notes after them."], "r²SCAN+rVV10": {"reaction_energy_with_the_by_product_in_the_gas_eV": -0.67}, "notes_on_the_results": {"doubts": ["Another proposed path, which might be lower, came to nothing in DFT."]}}], "notes_on_the_results": {"doubts": ["One of its paths starts from a minimum at about -1.8 eV in r²SCAN+rVV10, which lies below the bound molecule but wasn't counted as whole. A molecule that settles there is held more firmly, and may face higher barriers, than is given."]}}}, "inhibitor_on_the_clean_surfaces": {"W(110)": {"cell": "1.13 nm², 64 atoms before the gas, 3×3 k-points and 540 eV", "whole_molecule": {"held_by": "1 bond between its O and the face's W", "shortest_distances_Å": {"its O to the face's W": 2.05}, "its_most_stretched_bond": "O–H, by 4%", "bader_charge_of_the_bound_molecule_e": -0.1, "binding_energy_eV": {"r²SCAN+rVV10": -2.02, "rev-vdW-DF2": -1.74, "optB88-vdW": -1.84, "spread": "0.28 eV (14%)"}, "vibrations": "calculated", "desorption": {"log10_prefactor_per_second_at_250_C": 19.5, "log10_rate_constant_per_second": {"r²SCAN+rVV10": [-4.1, 0.4, 3.4], "rev-vdW-DF2": [-0.9, 3.0, 5.6], "optB88-vdW": [-2.0, 2.1, 4.9], "spread": [3.2, 2.6, 2.2]}}}, "fastest_reaction_by_r²SCAN+rVV10_at_250_C": {"equation": "BuPO₃H₂ → O₂P(OH)Bu* + H*, by O–H scission", "doubts": ["Some of these results are doubtful; see the notes after them."], "sort": "scission of its O–H bond", "lengths_at_its_top_Å": {"O–H, parting": 1.14}, "bader_charge_of_the_gas's_atoms_at_its_end_e": -1.26, "reaction_energy_eV": {"r²SCAN+rVV10": -3.89, "rev-vdW-DF2": -3.4, "optB88-vdW": -3.48, "spread": "0.49 eV (13%)"}, "vibrations": "calculated", "notes_on_the_results": {"doubts": ["Its reaction energy is that of a lower form of the product, to which no way was calculated."]}}, "other_reactions": [{"equation": "BuPO₃H₂ → C₄H₁₀O₃P* + H*, by C–H scission", "doubts": ["Some of these results are doubtful; see the notes after them."], "r²SCAN+rVV10": {"reaction_energy_eV": -2.58}, "notes_on_the_results": {"doubts": ["Its reaction energy is that of a lower form of the product, to which no way was calculated."]}}]}, "SiO₂": {"cell": "1.45 nm², 101 atoms before the gas, 1×1 k-points and 540 eV", "whole_molecule": {"held_by": "2 hydrogen bonds between its O and the face's H and 2 hydrogen bonds between its H and the face's O", "shortest_distances_Å": {"its O to the face's H": 1.61, "its H to the face's O": 1.77}, "bader_charge_of_the_bound_molecule_e": 0.02, "binding_energy_eV": {"r²SCAN+rVV10": -1.62, "rev-vdW-DF2": -1.52, "optB88-vdW": -1.73, "HSE06-D3(BJ)": -1.7, "ωB97M-V": -1.57, "spread": "0.21 eV (13%)"}, "vibrations": "calculated", "desorption": {"log10_prefactor_per_second_at_250_C": 20.7, "log10_rate_constant_per_second": {"r²SCAN+rVV10": [2.3, 5.8, 8.2], "rev-vdW-DF2": [3.5, 6.8, 9.0], "optB88-vdW": [1.0, 4.8, 7.3], "HSE06-D3(BJ)": [1.3, 5.0, 7.5], "ωB97M-V": [2.9, 6.3, 8.6], "spread": [2.5, 2.0, 1.7]}}}, "fastest_reaction_by_r²SCAN+rVV10_at_250_C": {"equation": "OH* + BuPO₃H₂ → O₂P(OH)Bu* + H₂O", "sort": "condensation of its O–H with the face's O–H group", "lengths_at_its_top_Å": {"O–H, parting": 1.57, "Si–O, parting": 2.0, "H–O, forming": 1.0, "Si–O, forming": 1.71}, "reaction_energy_with_the_by_product_in_the_gas_eV": {"r²SCAN+rVV10": -0.85, "rev-vdW-DF2": -0.8, "optB88-vdW": -0.96, "HSE06-D3(BJ)": -0.97, "ωB97M-V": -0.88, "spread": "0.17 eV (20%)"}, "the_same_with_the_product_settled_to_a_lower_form_which_the_rates_do_not_use_eV": {"r²SCAN+rVV10": -1.06, "rev-vdW-DF2": -1.01, "optB88-vdW": -1.19, "HSE06-D3(BJ)": -1.18, "ωB97M-V": -1.04, "spread": "0.18 eV (17%)"}, "desorption_barrier_of_the_by_product_eV": {"r²SCAN+rVV10": 0.46, "rev-vdW-DF2": 0.36, "optB88-vdW": 0.41, "HSE06-D3(BJ)": 0.38, "ωB97M-V": 0.41, "spread": "0.10 eV (22%)"}, "vibrations": "calculated", "log10_prefactor_per_second_at_250_C": 12.1}, "other_reactions": [{"equation": "BuPO₃H₂ → O₂P(OH)Bu* + H*, by O–H scission, opening one of the face's Si–O bonds", "doubts": ["Some of these results are doubtful; see the notes after them."], "r²SCAN+rVV10": {"reaction_energy_eV": -1.45}, "notes_on_the_results": {"doubts": ["At 250 °C its product mostly falls back.", "Its top has no imaginary vibration among the atoms that were moved, so it's very flat, or needs more of the face to move.", "Its reaction energy is that of a lower form of the product, to which no way was calculated."]}}]}}, "inhibitor_layers": {"W(110)": {"form": "a layer of PC₄H₁₀O₃ from BuPO₃H₂, held by O–W bonds (BuPO₃H₂ → PC₄H₁₀O₃* + ½ H₂)", "doubts": ["Some of these results are doubtful; see the notes after them."], "molecules_in_the_cell": 8, "molecules_per_nm2": 5.4, "height_Å": 8.8, "bonds_to_the_face": {"O–W": {"for_each_molecule": 2.2, "mean_Å": 2.17}}, "share_of_the_face_hidden_from_above": 1.0, "widest_opening_from_above_Å": 0.1, "widest_opening_with_one_missing_Å": 0.1, "energy_of_adding_the_first_eV": {"r²SCAN+rVV10": -2.98, "rev-vdW-DF2": -2.68, "optB88-vdW": -2.82, "spread": "0.30 eV (10%)"}, "loss_by_heat": {"equation": "PC₄H₁₁O₃* → PC₄H₁₀O₂* + HO*", "doubts": ["An acid's layer on a metal may also decompose by C–H scission, which wasn't searched, and so may go far sooner than this.", "Some of these results are doubtful; see the notes after them."], "vibrations": "estimated", "notes_on_the_results": {"doubts": ["By r²SCAN+rVV10 at 250 °C its product mostly falls back, so its rate of crossing is an upper limit on its decomposing by this path.", "Its top has no imaginary vibration among the atoms that were moved, so it's very flat, or needs more of the face to move.", "In PC₄H₁₁O₃* → PC₄H₁₀O₂* + HO* nothing was followed to the gas. Its products lie where the path ended, which may be far above their lowest places. So the molecule may decompose nearly as fast as it crosses that top."]}}, "loss_by_H₂O": {"equation": "C₄H₁₀O₃P* + H₂O → BuPO₃H₂ + OH*", "doubts": ["Some of these results are doubtful; see the notes after them."], "note": "In r²SCAN+rVV10 its top is crossed far faster than this, and the rate is set by the escape of what leaves.", "vibrations": "calculated", "notes_on_the_results": {"doubts": ["Bonds other than its own changed too, and the energies include that.", "The layer is crowded, in that its weakest molecule gains 0.5 eV less than a lone one in r²SCAN+rVV10. Any one molecule's loss can relieve that, so a fast loss may only thin the layer.", "At the end of the path of C₄H₁₀O₃P* + H₂O → BuPO₃H₂ + OH*, what should leave has given a proton back to the co-reactant. So that state isn't the equation's products, and no energy is given for those on the surface."]}}, "notes_on_the_results": {"doubts": ["The program warned of the cell with 8 molecules (density in vacuum).", "The program warned of the cell with 9 molecules (density in vacuum)."]}}, "SiO₂": {"form": "a layer of PC₄H₁₀O₃ from BuPO₃H₂, held by O–Si bonds, in place of some of the face's OH (BuPO₃H₂ + OH* → PC₄H₁₀O₃* + H₂O)", "molecules_in_the_cell": 5, "molecules_per_nm2": 3.4, "height_Å": 6.0, "bonds_to_the_face": {"O–Si": {"for_each_molecule": 1.0, "mean_Å": 1.62}}, "hydrogen_bonds": {"the face's O–H to its O": {"for_each_molecule": 0.2, "mean_Å": 1.59}, "its O–H to the face's O": {"for_each_molecule": 0.2, "mean_Å": 1.89}}, "share_of_the_face_hidden_from_above": 0.88, "widest_opening_from_above_Å": 2.2, "widest_opening_with_one_missing_Å": 2.9, "face's_protons_left_in_the_cell": {"O–H": 1}, "energy_of_adding_the_first_eV": {"r²SCAN+rVV10": -1.03, "rev-vdW-DF2": -1.0, "optB88-vdW": -1.17, "HSE06-D3(BJ)": -1.16, "ωB97M-V": -1.01, "spread": "0.17 eV (17%)"}, "loss_by_heat": {"equation": "C₄H₁₀O₃P* + H* → BuPO₃H₂", "doubts": ["Some of these results are doubtful; see the notes after them."], "note": "In r²SCAN+rVV10 its top is crossed far faster than this, and the rate is set by the escape of what leaves.", "reaction_energy_with_the_by_product_in_the_gas_eV": {"r²SCAN+rVV10": 3.76, "rev-vdW-DF2": 3.46, "optB88-vdW": 3.73, "HSE06-D3(BJ)": 3.72, "ωB97M-V": 3.72, "spread": "0.30 eV (8%)"}, "vibrations": "calculated", "notes_on_the_results": {"doubts": ["The layer is crowded, in that its weakest molecule gains 0.4 eV less than a lone one in r²SCAN+rVV10. Any one molecule's loss can relieve that, so a fast loss may only thin the layer.", "At the end of the path of C₄H₁₀O₃P* + H* → BuPO₃H₂, what should leave has given a proton away, and is still bonded to the face's Si. So that state isn't the equation's products, and no energy is given for those on the surface."]}}, "loss_by_H₂O": {"equation": "C₄H₁₀O₃P* + H₂O → BuPO₃H₂ + OH*", "doubts": ["Some of these results are doubtful; see the notes after them."], "vibrations": "calculated", "notes_on_the_results": {"doubts": ["One of its bonds parts where no saddle was located, so its saddle is that of another stage.", "The layer is crowded, in that its weakest molecule gains 0.4 eV less than a lone one in r²SCAN+rVV10. Any one molecule's loss can relieve that, so a fast loss may only thin the layer."]}}}}, "precursor_on_a_full_layer": {"W(110)": {"note": "These take the layer as given, though r²SCAN+rVV10 doesn't show it to stay at 150 or 250 or 350 °C.", "cell": "1.48 nm², with 228 atoms in the slab and its layer, 2×2 k-points and a cutoff of 540 eV", "not_searched": ["The clean face's reaction HfCp(NMe₂)₃ → Hf(NMe₂)₃* + C₅H₅* wasn't searched here."], "whole_molecule": {"held_by": "no bond or hydrogen bond, going by distances", "shortest_distances_Å": {"its H to an inhibitor's H": 2.18}, "height_of_its_Hf_above_the_undisturbed_layer's_highest_heavy_atom_Å": 3.0, "bader_charge_of_the_bound_molecule_e": 0.01, "binding_energy_eV": {"r²SCAN+rVV10": -0.69, "rev-vdW-DF2": -0.61, "optB88-vdW": -0.91, "spread": "0.30 eV (43%)"}, "vibrations": "estimated", "desorption": {"log10_rate_constant_per_second": {"r²SCAN+rVV10": [12.2, "at once", "at once"], "rev-vdW-DF2": ["at once", "at once", "at once"], "optB88-vdW": [9.6, 11.5, 12.7]}}}}, "SiO₂": {"cell": "1.45 nm², with 181 atoms in the slab and its layer, 1×1 k-points and a cutoff of 540 eV", "doubts": ["Some of these results are doubtful; see the notes after them."], "not_searched": ["The clean face's reaction O–H* + HfCp(NMe₂)₃ → O–Hf(NMe₂)₃* + CpH wasn't searched here."], "whole_molecule": {"held_by": "no bond or hydrogen bond, going by distances", "shortest_distances_Å": {"its H to an inhibitor's O": 2.46}, "height_of_its_Hf_above_the_undisturbed_layer's_highest_heavy_atom_Å": 0.4, "bader_charge_of_the_bound_molecule_e": 0.03, "binding_energy_eV": {"r²SCAN+rVV10": -0.91, "rev-vdW-DF2": -0.84, "optB88-vdW": -1.25, "HSE06-D3(BJ)": -0.91, "ωB97M-V": -1.04, "spread": "0.41 eV (45%)"}, "vibrations": "estimated", "desorption": {"log10_prefactor_per_second_at_250_C": 19.1, "log10_rate_constant_per_second": {"r²SCAN+rVV10": [10.9, 12.5, "at once"], "rev-vdW-DF2": [11.7, "at once", "at once"], "optB88-vdW": [6.9, 9.2, 10.8], "HSE06-D3(BJ)": [10.9, 12.5, "at once"], "ωB97M-V": [9.4, 11.3, 12.5], "spread": [4.8, null, null]}}}, "notes_on_the_results": {"doubts": ["The search took the layer to a lower form. Relaxed alone in r²SCAN+rVV10, it lies 0.08 eV lower for the bound precursor, and that energy counts from it. No barrier to the layer's change was calculated."]}}}, "precursor_on_a_layer_with_one_molecule_missing": {"W(110)": {"note": "These take the layer as given, though r²SCAN+rVV10 doesn't show it to stay at 150 or 250 or 350 °C.", "cell": "1.48 nm², with 210 atoms in the slab and its layer, 2×2 k-points and a cutoff of 540 eV", "not_searched": ["The clean face's reaction HfCp(NMe₂)₃ → Hf(NMe₂)₃* + C₅H₅* wasn't searched here."], "whole_molecule": {"held_by": "no bond or hydrogen bond, going by distances", "shortest_distances_Å": {"its Hf to an inhibitor's H": 3.3}, "height_of_its_Hf_above_the_undisturbed_layer's_highest_heavy_atom_Å": 3.2, "bader_charge_of_the_bound_molecule_e": 0.01, "binding_energy_eV": {"r²SCAN+rVV10": -0.63, "rev-vdW-DF2": -0.5, "optB88-vdW": -0.8, "spread": "0.30 eV (48%)"}, "vibrations": "estimated", "desorption": {"log10_rate_constant_per_second": {"r²SCAN+rVV10": [12.9, "at once", "at once"], "rev-vdW-DF2": ["at once", "at once", "at once"], "optB88-vdW": [10.9, 12.5, "at once"]}}}, "notes_on_the_results": {"doubts": ["The search met a form of the layer that lies 0.16 eV below the one that it was given, and its energies count from that."]}}, "SiO₂": {"cell": "1.45 nm², with 165 atoms in the slab and its layer, 1×1 k-points and a cutoff of 540 eV", "not_searched": ["The clean face's reaction O–H* + HfCp(NMe₂)₃ → O–Hf(NMe₂)₃* + CpH wasn't searched here."], "whole_molecule": {"held_by": "no bond or hydrogen bond, going by distances", "shortest_distances_Å": {"its Hf to an inhibitor's H": 3.37}, "height_of_its_Hf_above_the_undisturbed_layer's_highest_heavy_atom_Å": -1.2, "bader_charge_of_the_bound_molecule_e": 0.04, "binding_energy_eV": {"r²SCAN+rVV10": -1.03, "rev-vdW-DF2": -0.95, "optB88-vdW": -1.4, "HSE06-D3(BJ)": -1.09, "ωB97M-V": -1.21, "spread": "0.45 eV (44%)"}, "vibrations": "estimated", "desorption": {"log10_prefactor_per_second_at_250_C": 19.1, "log10_rate_constant_per_second": {"r²SCAN+rVV10": [8.1, 10.3, 11.7], "rev-vdW-DF2": [9.2, 12.4], "optB88-vdW": [3.7, 6.7, 8.7], "HSE06-D3(BJ)": [7.4, 9.7, 11.2], "ωB97M-V": [6.1, 8.6, 10.3]}}}, "fastest_reaction_by_r²SCAN+rVV10_at_250_C": {"equation": "[C₄H₉O₃P]H* + HfCp(NMe₂)₃ → [C₄H₉O₃P]Hf(C₅H₅)(NMe₂)₂* + HNMe₂, where the inhibitor's group is in square brackets", "doubts": ["Some of these results are doubtful; see the notes after them."], "sort": "an attack at the inhibitor's own O–H, with the precursor bonding to that group's free O", "reaction_energy_with_the_by_product_in_the_gas_eV": {"r²SCAN+rVV10": -1.21, "rev-vdW-DF2": -1.07, "optB88-vdW": -1.49, "HSE06-D3(BJ)": -1.29, "ωB97M-V": -1.46, "spread": "0.42 eV (35%)"}, "vibrations": "estimated", "notes_on_the_results": {"doubts": ["No barrier was found on the path to its product, so its rate is an upper limit.", "That nothing hinders its way from the gas is the learned potential's finding alone."]}}, "other_reactions": [{"equation": "O–H* + HfCp(NMe₂)₃ → O–Hf(C₅H₅)(NMe₂)₂* + HNMe₂", "r²SCAN+rVV10": {"reaction_energy_with_the_by_product_in_the_gas_eV": -0.33}}]}}, "comparison": {"about": "These are calculated steps on ideal slabs, and no forecast of whether or where a film grows, even where the methods agree. A rule that we built on such steps called 22 of 50 published cases of selective deposition rightly (44%), where always saying “no selectivity” gets 25. What follows comes from the same states as the rates above. The precursor's uptake is how often an empty site gains it for at least a second. Where the bound molecule stays that long, every collision is assumed to count, less any that a calculated saddle before that state turns back. Otherwise it's the collisions times the chance of its likeliest reaction that leaves its central atom there. It has a range where a product can fall back or carry that atom off, or where the whole molecule, if it ignored its neighbours, would fill most sites but leaves within a second, as the further step that uses that state up takes a second or no time. Where r²SCAN+rVV10 has a by-product leave within that second, its calculated exit is the further step, and gives no range. By our own criterion the inhibitor stays where a lone molecule takes the layer's form within 100 s at 100 Pa, and then can't return to the gas within a second. A form that loses an H to a metal, or an acidic one to a bare metallic nitride's N or a metal's adsorbed O (whose hop to the metal is assumed), stays instead unless it's over 0.2 eV uphill in free energy, with that H adsorbed or gone as H₂ at 0.1 Pa, and always where we lack the H's energy. The layer is then taken to be complete, unless heat removes one of its molecules, or takes one over the top of a scission on a metal (other than a β hydrogen's), within a second, which may only thin it, and the precursor then has no rate. Nor has it where a form that wouldn't last crosses such a top, or loses one of two fragments other than H, sooner than it returns to the gas. Otherwise, where no form stays the surface is taken to be clean, though a few molecules may still break there, and where only another form does, whose layer wasn't calculated, the precursor has no rate. A layer is full by our own cut-off on what a further molecule gains, and a missing molecule's site is as it was before the inhibitor came. Further bonds, cross-links and reactions of a molecule's leftover ligands are left out, and only a few sorts of loss were searched. A form that has given off a by-product is assumed not to return, though on a hydroxylated oxide it might, by taking a neighbouring OH's proton.", "the_inhibitor's_fate": {"W(110)": {"note": "These leave out a possible way of decomposing, which wasn't searched.", "r²SCAN+rVV10": ["thins or decomposes", "thins or decomposes", "thins or decomposes"], "rev-vdW-DF2": ["thins or decomposes", "thins or decomposes", "thins or decomposes"], "optB88-vdW": ["thins or decomposes", "thins or decomposes", "thins or decomposes"]}, "SiO₂": {"r²SCAN+rVV10": ["stays", "stays", "stays"], "rev-vdW-DF2": ["stays", "stays", "stays"], "optB88-vdW": ["stays", "stays", "stays"], "HSE06-D3(BJ)": ["stays", "stays", "stays"], "ωB97M-V": ["stays", "stays", "stays"]}}, "log10_of_the_precursor's_uptake_on_W(110)_over_that_on_SiO₂": {"without the inhibitor": {"r²SCAN+rVV10": [0.0, 0.0, 0.0], "rev-vdW-DF2": [0.0, 0.0, 0.0], "optB88-vdW": [0.0, 0.0, 0.0], "spread": [0.0, 0.0, 0.0]}}, "at_250_C": {"without the inhibitor": "By r²SCAN+rVV10, on W(110) the precursor binds by 4.5 eV and stays, and is assumed to be taken up at every collision, which is an upper limit, as any barrier on its way in is left out. On W(110) its bound state already has a bond far longer than in the gas, and so is partly reacted. On SiO₂ the precursor is taken up by reacting (O–H* + HfCp(NMe₂)₃ → O–Hf(C₅H₅)(NMe₂)₂* + HNMe₂), at about 10^4 s⁻¹. Its calculated uptake is within tenfold on the two by all 3 methods. It's over 1 s⁻¹ on both by all 3 methods."}}, "run_times": {"about": "Measured hours of all the calculations that this pair draws on, most of which other records share. A card is a GPU.", "programs": ["dft", "dft", "PET-MAD-S 1.6.0", "dft-python", "simple-dftd3 1.7"], "r²SCAN+rVV10": {"core_hours": 2428.79, "card_hours": 0.39}, "rev-vdW-DF2": {"core_hours": 229.07}, "optB88-vdW": {"core_hours": 253.59}, "HSE06-D3(BJ)": {"core_hours": 31.34, "card_hours": 0.27}, "ωB97M-V": {"core_hours": 168.74, "card_hours": 0.48}, "searches, and other runs": {"core_hours": 1382.3, "card_hours": 0.3}}}